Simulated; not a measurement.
{"formula": "Na2Se", "space_group": "Fm-3m", "property": "point defect", "of": {"defect": "interstitial H"}, "method": {"name": "HSE06 supercell at one k-point, with the atoms held where r²SCAN+rVV10 left them after a search in PBEsol, and corrected for its size", "program": "VASP 6.6.1, with our DFT code for the band gap and the permittivities, and pydefect 0.10.1 for the correction"}, "notes": ["Charges from +1 to −1 were calculated, in a supercell of 48 atoms whose images lie 11.7 Å apart. There, at one mean-value k-point, away from Γ, VASP relaxed nine defect structures with PBEsol, and then, with r²SCAN+rVV10, the best at each charge that the defect held. A relaxation stops, often at its first step in the second functional, once it is predicted to gain under 4 meV more in the first or 8 meV in the second, and that gain is counted. One that runs out of steps may have up to 50 meV left. The size correction (after Kumagai and Oba) uses a static permittivity of 6.3.", "Only the nearest neighbours are listed, so longer bonds may be left out.", "The remaining notes are on the crystal's structure and ground state.", "The gap in r²SCAN+rVV10 is typically 20 to 30% too narrow, by our tests."], "caution": "Some of these results are doubtful; see the notes after them.", "values": {"host_band_gap_eV": 3.04, "stable_charges": null, "transition_levels": [{"charges": "+1/-1", "above_valence_band_eV": null, "below_conduction_band_eV": null}]}, "structure": {"cell": {"a": 6.751}, "sites": [["Na", "8c", 0.25, 0.25, 0.25], ["Se", "4a", 0, 0, 0]], "relaxed_in": "r²SCAN+rVV10", "starting_structure": "a measured one from the Crystallography Open Database"}, "ground_state": {"method": "r²SCAN+rVV10", "program": "our DFT code", "energy_above_hull_meV_per_atom": 0, "magnetic_order": "none"}, "notes_on_the_results": {"notes": ["VASP then ran HSE06 on three of the defect's structures and on the perfect cell, with the atoms held. Those are the states that were stable in r²SCAN or might become so, and the hybrid hasn't tested any other charge. The valence-band top is the perfect cell's highest level, moved by r²SCAN's step from its k-point to the true top, and the gap of 3.0 eV is HSE06's by our DFT code.", "As the Fermi level rises through the gap, the defect's charge seems to go from +1 to −1. (+1/−1) isn't settled: at a charge of 0, the study in r²SCAN, with self-interaction taken out, traps its electron, and the hybrid binds it less than that study does, and by under 0.6 eV if at all, on a structure from that study. Whatever that state's energy, the charges +1 and −1 cross 2.13 eV above the valence-band top and 0.91 eV below the conduction-band bottom, so the donor level is at least that deep. The charge of −1 may not be stable at all, since the state at a charge of 0 may lie lower.", "Counting from the valence-band top, the study from r²SCAN+rVV10's energies, in the same gap, has (+1/0) at 1.68 eV; (0/−1) unsettled at 2.32 eV. That study's energy at a charge of 0 isn't plain r²SCAN's, whose self-interaction tends to spread a carrier. The trapped electron's energy is taken from its orbital, as calculated in the same structure without that carrier.", "At a charge of +1, it has 1 Se at 1.49 Å. At a charge of −1, it has 8 Na at 2.69 to 2.76 Å.", "With self-interaction taken out, the study in r²SCAN traps an electron 1.36 eV from the conduction-band bottom, at a charge of 0. Methods can differ by half an eV or more on such a carrier, even on one structure.", "These further numbers aren't settled. A state at a charge of 0 isn't counted, since a carrier is bound less than in r²SCAN with its self-interaction taken out. If it is counted, then by HSE06's own states, at +1, 0 and −1, the metastable (+1/0) lies 0.49 eV below the conduction-band bottom.", "HSE06 often makes so wide a gap too narrow, by a few tenths of an eV or, in the widest, by over 2 eV, so levels may lie further from one edge or both than is given, and one just inside the true gap may be missed.", "The remaining notes are on the crystal's structure and ground state.", "Learned potentials relaxed some other structures of this formula and put them higher, and DFT didn't calculate them, so one may still be lower."], "on_the_method": {"known_error": "This sort of defect wasn't checked systematically, but donors' levels deeper than 0.1 eV were 0.3 eV from measured ones on average, and anion vacancies' 0.5 eV."}}, "run_times": {"this_property": ["Our DFT code, r²SCAN single point, 2 runs (3 atoms): 4 s (5×5×5 k-mesh) and 5 s (8×8×8 k-mesh) on 4 vCPUs (AMD EPYC).", "Our DFT code, r²SCAN single point with band energies, 2 runs (3 atoms, 5×5×5 k-mesh): 5 s (bands at 9 k-points) and 6 s (bands at 47 k-points) on 4 vCPUs (AMD EPYC).", "Our DFT code, HSE06 single point with band energies (3 atoms, 5×5×5 k-mesh, bands at 1 k-point): 8 s on 16 vCPUs (AMD EPYC).", "Our DFT code, r²SCAN single point with band energies (3 atoms, 6×6×6 k-mesh, bands at 4 k-points): 6 s on 4 vCPUs (AMD EPYC).", "Our DFT code, r²SCAN DFPT Γ-point phonons, permittivity and Born charges with their ground state (3 atoms, 6×6×6 k-mesh, further k-points of its own for the field's response): 21 s on 4 vCPUs (AMD EPYC).", "pydefect, finite-size charge corrections, 15 runs: 2 to 3 s each on 4 vCPUs (AMD EPYC), summing to 32 s.", "Its runs, timed or not, include those on the perfect crystal, and the semilocal search for the defect's structures."]}}